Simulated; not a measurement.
{"formula": "Y5P4Se", "space_group": "Immm", "property": "relaxed structure and formation energy", "method": {"name": "r²SCAN", "program": "dft", "known_error": "On compounds other than oxides and halides in our tests, it missed measured formation enthalpies by 0.06 eV per atom and volumes by 1.6% on average. Its competing phases and elements may have used any of our builds. Put on one zero, their energies agreed within 0.13 meV per atom in nine of ten, but about one magnetic run in fifty ended in another state."}, "notes": ["A learned potential took the relaxation's first steps, and DFT finished it. No distortion of lower symmetry was looked for, except any that an order of spins or orbitals brings, so the crystal may be unstable against one.", "The hull is built from a list of measured and predicted phases of these elements, in the same method. Most of those were relaxed by a learned potential and then loosely by DFT, which in a few left the potential's cell as it was.", "In our tests the cohesive energies of 22 transition metals missed by 0.4 eV per atom on average, and a compound carries its elements' errors in proportion.", "The states at the Fermi level are averaged over about 0.1 eV.", "A label such as Y1 counts that element's sites, in the structure's order.", "The formation energy is relative to hcp Y (ferromagnetic in r²SCAN, unlike the real metal; the moments lower that metal by about 40 meV per Y atom), black P (measured enthalpies usually start from red P or else from white P, which lies higher) and trigonal Se."], "values": {"formation_energy_eV_per_atom": -1.967, "energy_above_hull_meV_per_atom": 4, "cohesive_energy_eV_per_atom": 5.63, "band_gap_eV": 0.0, "states_at_fermi_level_per_eV_per_atom": 0.18, "unenhanced_sommerfeld_coefficient_mJ_per_K2_per_mol_of_atoms": 0.42, "density_g_per_cm3": 4.66, "volume_Å3_per_atom": 23.09, "magnetic_order": "none", "dimensions_of_bonding": 3, "is_polar": false, "nearest_neighbours_Å": {"Y–P": 2.76, "Y–Se": 2.84}, "neighbours": {"Y1": "4 P at 2.83 Å and 2 Se at 2.84 Å [YP₄Se₂ octahedron]", "Y2": "6 P (4 at 2.84 and 2 at 2.86 Å) [YP₆ octahedron]", "Y3": "4 P (2 at 2.76 and 2 at 2.85 Å) and 2 Se at 2.95 Å [YP₄Se₂ octahedron, angles 86 to 94°]", "P1": "6 Y (2 at 2.83, 2 at 2.85 and 2 at 2.86 Å)", "P2": "6 Y (2 at 2.76 and 4 at 2.84 Å)", "Se": "6 Y (2 at 2.84 and 4 at 2.95 Å)"}, "shortest_distances_of_other_pairs_Å": {"Y–Y": 3.9}, "lowest_mixture_of_other_formulas": [{"formula": "Y6P5Se", "space_group": "C2/m", "share_of_atoms": 0.8, "formation_energy_eV_per_atom": -1.962, "structure_is_from": "Alexandria"}, {"formula": "Y3P2Se", "space_group": "P-3m1", "share_of_atoms": 0.2, "formation_energy_eV_per_atom": -2.01, "structure_is_from": "OQMD"}], "energy_above_that_mixture_meV_per_atom": 4}, "structure": {"cell": {"a": 4.024, "b": 5.688, "c": 20.175}, "sites": [["Y", "2a", 0, 0, 0], ["Y", "4i", 0, 0, 0.1994], ["Y", "4i", 0, 0, 0.3928], ["P", "4j", 0.5, 0, 0.0989], ["P", "4j", 0.5, 0, 0.2991], ["Se", "2d", 0.5, 0, 0.5]], "relaxed_in": "r²SCAN", "before_relaxation": {"source": "a calculated one from the Alexandria database", "space_group": "Immm", "cell": {"a": 4.024, "b": 5.695, "c": 20.189}, "sites": [["Y", "2a", 0, 0, 0], ["Y", "4i", 0, 0, 0.1992], ["Y", "4i", 0, 0, 0.3925], ["P", "4j", 0.5, 0, 0.099], ["P", "4j", 0.5, 0, 0.2988], ["Se", "2d", 0.5, 0, 0.5]]}}, "notes_on_the_results": {"notes": ["Through their 4 P and 2 Se, Y1 and Y3 each share edges with 12 Y, and corners with 6 Y (Y–Se/P–Y 173 to 180°). Through its 6 P, Y2 shares edges with 12 Y, and corners with 6 Y (Y–P–Y 178 to 180°).", "Another structure of this formula, one built by analogy with a form of Y₅SeS₄, in space group C2/m, lies 4 meV per atom below the crystal, which counts as a tie, and has nearly the same volume.", "The relaxed crystal is itself among the listed phases, one from Alexandria.", "No lower state came from starting with parallel spins."]}, "run_times": {"relaxation_and_ground_state": ["The learned potential PET-MAD, first guess at the structure, which DFT may not use (10 atoms): 14 s on 4 vCPUs (AMD EPYC).", "r²SCAN single point, 5 runs (10 atoms): from 9 s (40 k-points, spin-polarised) to 19 s (392 k-points) on 4 vCPUs (AMD EPYC), summing to 72 s.", "r²SCAN relaxation (10 atoms, 160 k-points, 4 steps): 7 s on 16 vCPUs (AMD EPYC).", "r²SCAN single point with band energies (10 atoms, 240 k-points, bands at 176 k-points): 8 s on 16 vCPUs (AMD EPYC).", "Together these used 9.7 vCPU-minutes."]}}